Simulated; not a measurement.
{"formula": "CaLaPS", "space_group": "R3m", "property": "electronic permittivity and Born charges", "method": {"name": "HSE06 perturbation theory, with the ions held, on the structure from r²SCAN+rVV10", "program": "dft", "known_error": "In our tests of HSE06 on 19 crystals without moments, the electronic permittivity was typically 2% from the measured one, and at worst 35% too low."}, "notes": ["The indices and the reflectance, at normal incidence, hold well below the gap and above the vibrations, and the polarisability is by Clausius and Mossotti's relation. A single permittivity is a mean over directions, and the single index and the reflectance follow from the mean electronic permittivity. The principal indices are listed lowest first, and the birefringence is their spread.", "Tensors have x along a and y in the plane of a and b, and a Born tensor is that of the atom at its site's listed position, with a row for each direction of the field.", "The structure's stability wasn't tested in HSE06.", "The remaining notes are on the crystal's structure and ground state.", "The gap in r²SCAN+rVV10 is typically 20 to 30% too narrow, by our tests."], "caution": "Some of these results are doubtful; see the notes after them.", "values": {"electronic_permittivity": 7.17, "refractive_index": 2.68, "principal_refractive_indices": [2.554, 2.738, 2.738], "birefringence": 0.184, "reflectance_below_the_gap": 0.208, "electronic_polarisability_Å3_per_formula_unit": 16.5, "electronic_permittivity_tensor": [[7.5, 0, 0], [0, 7.5, 0], [0, 0, 6.52]], "born_charges_e": [{"site": "Ca", "mean": 2.42, "tensor": [[2.26, 0, 0], [0, 2.26, 0], [0, 0, 2.73]]}, {"site": "La", "mean": 3.92, "tensor": [[4.35, 0, 0], [0, 4.35, 0], [0, 0, 3.06]]}, {"site": "P", "mean": -3.46, "tensor": [[-3.77, 0, 0], [0, -3.77, 0], [0, 0, -2.82]]}, {"site": "S", "mean": -2.88, "tensor": [[-2.84, 0, 0], [0, -2.84, 0], [0, 0, -2.97]]}]}, "structure": {"cell": {"a": 4.196, "c": 20.209}, "sites": [["Ca", "3a", 0, 0, 0], ["La", "3a", 0, 0, 0.4949], ["P", "3a", 0, 0, 0.7492], ["S", "3a", 0, 0, 0.2504]], "relaxed_in": "r²SCAN+rVV10", "starting_structure": "a calculated one from the Alexandria database"}, "ground_state": {"method": "r²SCAN+rVV10", "program": "dft", "energy_above_hull_meV_per_atom": 77, "magnetic_order": "none"}, "notes_on_the_results": {"notes": ["Where the gap without exact exchange is narrow or closed, as it is here, HSE06's electronic permittivity can be far off."]}, "run_times": {"this_property": ["HSE06 single point (4 atoms, 108 k-points): 15 s on 16 vCPUs (Intel Xeon).", "HSE06 DFPT permittivity and Born charges with their ground state (4 atoms, 108 k-points, further k-points of its own for the field's response): 1.8 min on 16 vCPUs (Intel Xeon).", "Together these used 32 vCPU-minutes."]}}